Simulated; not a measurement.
{"material": "amorphous SiO₂/largely crystalline HfO₂ with an oxide layer of 75% Ti and 25% Ta", "family": "dipole layers between amorphous silica and largely crystalline hafnia", "design": {"dopant": "Ti", "codopant": "Ta", "share": 25}, "added_cations_1e14_per_cm2": {"Ta": 1.81, "Ti": 5.44}, "method": "Learned potentials made this structure. NEP89 quenched the two films, and PET-MAD relaxed them, and then, with every mass set to 25 u, melted the middle of the stack at 5000 K, held it at 3200 K for 4.5 ps, cooled it to 1400 K in 9 ps and then to 100 K, and relaxed it. r²SCAN at 500 eV (PAW, Γ point, dipole correction) then relaxed it for up to 12 steps, towards 0.12 eV/Å. Atoms tagged 0 stayed where the potentials put them, and those tagged 2 moved as one body. The undoped stacks' and crystalline oxides' values were calculated beforehand in the DFT code, with the same PAW files. A threshold shift is the vacuum step of a blank, which is the same stack with a layer of HfO₂, less this stack's.", "check_against_measurements": "This method missed its check: for six elements, differences between mean shifts were 0.32 V off, where 0.25 was allowed and predicting no change gives 0.44. That supports a large change's direction, and not its size. The other quantities are unchecked. Measured with Ti alone, in other stacks: about +0.25 V for 1 nm of its oxide (Maeng et al., Applied Physics Letters 96, 082905, 2010).", "limits": "There is no silicon channel, gate metal or fixed charge, and the layer was put at the interface by hand. The potentials have no explicit long-range electrostatics. PET-MAD's energies favour large dipoles more than r²SCAN's do, so it probably exaggerates differences between layers. The slab's free faces can set its gap. The melt's height is fixed by an assumed volume for each oxide, which the added thickness mostly repeats.", "note": "This is one small glass. Its step scatters from glass to glass by 0.6 to 1.2 V, depending on the layer, so only the mean of many is a prediction. A state's shares are as the DFT code divides it among the atoms, and another division would give other shares.", "zero_of_the_shifts": "The blank only adds HfO₂ to HfO₂, which should shift nothing, yet its vacuum step lies 0.26 ± 0.05 V from that of the stack with no layer, for an unknown cause. So the zero of these shifts is unsure by about that much, and those from the blank were mostly more negative than the measured ones.", "threshold_shift_of_all_cells_V": {"mean": -0.002, "standard_error": 0.066, "cells": 128, "mean_from_the_stack_with_no_layer": 0.263}, "r2SCAN": {"vacuum_step_hafnia_less_silica_eV": -2.4, "slab_gap_eV": 3.249, "highest_filled_state_shares": {"Si": 0.0, "O": 0.95, "Hf": 0.02, "Ta": 0.0, "Ti": 0.03}, "lowest_empty_state_shares": {"Si": 0.0, "O": 0.22, "Hf": 0.04, "Ta": 0.08, "Ti": 0.66}, "threshold_shift_V": 0.547, "largest_force_left_eV_per_angstrom": 0.087, "dopants": {"Ta": {"effective_coordination_number": 5.49, "oxygen_bond_angstrom": 1.976, "share_of_its_oxygens_on_Si": 0.1, "share_of_its_oxygens_on_Hf": 0.6}, "Ti": {"effective_coordination_number": 4.21, "oxygen_bond_angstrom": 1.862, "share_of_its_oxygens_on_Si": 0.23, "share_of_its_oxygens_on_Hf": 0.5}}, "Si_O_Si_bridges": 45, "oxygens_on_one_Si": 6, "O_O_bonds": 0}, "structure_from_the_learned_potentials": {"cell_angstrom": [10.5, 10.5, 29.0], "elements": "Si Si Si O O O O O Si O O O O O O O O O Si O Si O O O Si O O O O O Si O Si O O Si Si O Si Si Si O O O Si O O O Si O O Si O Si Si O O O O O O O O Si O O O Si Si O Si Si Hf O O Hf Hf O Hf O O O O O O Hf O Hf O Hf Hf O O Hf Hf O O O O Hf O O Hf O O O O Hf Hf Hf O Hf O O O O O Hf O O O O O Hf O Hf Hf O Hf O O O Hf O Hf O O O O O Hf O O O Ta O O O Ti Ti O O O O Ti Ti O O O O O O Ti O O Ta Ti O O", "tags": "1010001100100101101101001010101101011000111101100110110100011001010110001221222122211212222212121222111211211122111121211121212211112222212111211111111111111111111111111", "positions_angstrom": [[4.96, 8.219, 11.31], [5.356, 6.507, 5.835], [5.307, 1.959, 9.172], [4.18, 5.397, 5.674], [1.628, 4.806, 5.603], [1.114, 8.47, 7.769], [4.164, 2.942, 9.81], [5.383, 3.226, 11.984], [8.049, 5.33, 6.047], [6.78, 2.412, 8.5], [7.369, 1.206, 12.212], [6.089, 2.103, 5.983], [2.906, 4.525, 7.898], [4.111, 2.823, 14.806], [0.042, 10.028, 5.971], [8.848, 3.4, 11.786], [4.984, 6.927, 12.322], [6.75, 5.894, 5.242], [3.125, 5.569, 9.085], [5.912, 9.294, 12.05], [1.043, 8.726, 6.177], [5.483, 7.981, 9.778], [2.514, 9.02, 5.618], [9.442, 9.755, 8.303], [0.246, 1.671, 9.561], [4.476, 9.098, 7.521], [3.447, 8.773, 11.106], [7.927, 3.803, 6.556], [1.517, 9.734, 12.568], [8.487, 1.21, 6.752], [9.81, 4.178, 10.761], [1.396, 1.096, 10.601], [0.017, 8.71, 8.927], [0.258, 4.973, 11.843], [3.513, 2.834, 5.962], [1.252, 0.811, 12.237], [8.908, 0.794, 11.724], [0.571, 7.324, 5.517], [4.574, 1.642, 6.335], [4.758, 7.742, 8.355], [3.588, 1.395, 14.171], [9.307, 1.116, 10.172], [5.586, 1.026, 10.465], [2.322, 1.621, 13.154], [0.358, 5.767, 5.956], [0.245, 3.254, 9.806], [0.897, 8.908, 10.262], [5.62, 6.753, 7.418], [9.351, 6.058, 8.482], [1.783, 5.621, 9.958], [8.978, 5.041, 9.674], [4.083, 9.208, 5.941], [4.405, 5.318, 10.094], [1.744, 5.537, 11.571], [9.804, 0.37, 7.175], [9.616, 7.428, 9.254], [4.896, 7.964, 5.216], [0.142, 5.61, 7.576], [4.504, 1.344, 7.939], [4.863, 0.981, 13.19], [9.512, 4.929, 14.683], [0.369, 1.413, 7.879], [4.37, 0.25, 5.517], [4.248, 3.992, 11.056], [9.456, 5.36, 5.22], [1.796, 7.064, 12.13], [3.315, 7.041, 8.522], [1.895, 8.573, 11.501], [5.788, 1.589, 11.986], [8.207, 6.273, 7.368], [3.06, 4.377, 6.275], [7.349, 2.369, 6.964], [8.116, 5.612, 16.296], [9.885, 5.258, 23.728], [6.388, 8.065, 23.783], [8.135, 10.239, 19.507], [1.138, 9.216, 23.352], [9.887, 0.008, 23.729], [8.135, 3.965, 23.357], [4.627, 5.728, 15.174], [1.137, 7.746, 21.962], [1.135, 5.222, 21.77], [2.885, 5.258, 23.723], [7.523, 10.286, 14.732], [8.452, 3.196, 19.174], [2.887, 1.382, 22.253], [9.873, 9.054, 19.961], [8.138, 9.215, 23.356], [6.383, 2.815, 23.784], [6.386, 1.379, 22.259], [1.136, 3.966, 23.351], [8.134, 2.494, 21.97], [3.132, 3.92, 19.654], [2.887, 6.632, 22.253], [7.888, 4.966, 19.755], [4.645, 10.471, 21.771], [1.056, 8.935, 18.005], [2.887, 8.068, 23.779], [4.642, 5.222, 21.772], [4.637, 3.966, 23.354], [8.296, 8.805, 18.039], [6.101, 3.959, 19.844], [0.987, 10.333, 19.591], [8.137, 7.745, 21.967], [1.934, 5.577, 15.204], [7.241, 5.328, 12.55], [8.136, 5.219, 21.773], [6.48, 7.606, 18.164], [9.926, 7.665, 18.344], [2.623, 2.699, 18.098], [4.639, 7.746, 21.965], [9.884, 1.38, 22.256], [9.405, 4.163, 17.118], [8.782, 9.687, 12.035], [4.596, 6.653, 17.998], [6.33, 6.502, 20.085], [8.136, 10.47, 21.774], [6.585, 2.52, 18.396], [6.386, 5.256, 23.73], [9.914, 1.071, 19.808], [1.685, 5.799, 17.753], [9.968, 6.633, 16.57], [1.135, 10.471, 21.769], [9.965, 2.365, 17.871], [9.89, 8.067, 23.78], [4.672, 0.208, 19.598], [4.64, 9.216, 23.354], [1.134, 2.495, 21.962], [1.363, 5.141, 19.676], [6.821, 7.147, 16.299], [6.478, 1.186, 20.108], [2.891, 6.427, 20.197], [6.388, 6.629, 22.257], [4.637, 2.496, 21.964], [9.886, 6.631, 22.255], [6.387, 0.006, 23.732], [2.888, 0.008, 23.722], [3.893, 4.21, 17.151], [2.884, 2.818, 23.777], [1.245, 3.303, 16.638], [4.567, 5.336, 19.602], [2.79, 0.872, 20.149], [9.887, 2.817, 23.781], [10.045, 6.181, 19.939], [5.307, 3.897, 15.836], [3.159, 0.397, 15.412], [7.96, 1.042, 17.917], [6.831, 4.734, 14.837], [7.957, 1.301, 15.605], [2.525, 9.765, 16.834], [2.888, 8.07, 16.127], [4.589, 1.826, 18.374], [9.659, 1.419, 16.117], [6.178, 9.302, 19.307], [7.372, 9.37, 13.148], [8.359, 4.103, 13.459], [8.028, 2.544, 14.281], [10.222, 1.231, 12.617], [8.124, 6.335, 18.325], [3.732, 9.713, 18.088], [1.479, 0.941, 17.868], [6.314, 2.24, 16.287], [0.457, 4.921, 16.092], [6.574, 4.448, 17.369], [2.94, 4.449, 11.968], [3.207, 6.259, 16.42], [6.169, 6.281, 13.578], [7.293, 7.669, 13.728], [0.853, 3.289, 19.124]]}, "structure_after_r2SCAN": {"cell_angstrom": [10.5, 10.5, 29.0], "elements": "Si Si Si O O O O O Si O O O O O O O O O Si O Si O O O Si O O O O O Si O Si O O Si Si O Si Si Si O O O Si O O O Si O O Si O Si Si O O O O O O O O Si O O O Si Si O Si Si Hf O O Hf Hf O Hf O O O O O O Hf O Hf O Hf Hf O O Hf Hf O O O O Hf O O Hf O O O O Hf Hf Hf O Hf O O O O O Hf O O O O O Hf O Hf Hf O Hf O O O Hf O Hf O O O O O Hf O O O Ta O O O Ti Ti O O O O Ti Ti O O O O O O Ti O O Ta Ti O O", "tags": "1010001100100101101101001010101101011000111101100110110100011001010110001221222122211212222212121222111211211122111121211121212211112222212111211111111111111111111111111", "positions_angstrom": [[4.958, 8.365, 11.246], [5.356, 6.507, 5.835], [5.305, 1.976, 9.159], [4.18, 5.397, 5.674], [1.628, 4.806, 5.603], [1.114, 8.47, 7.769], [4.154, 2.95, 9.807], [5.456, 3.305, 11.921], [8.049, 5.33, 6.047], [6.78, 2.412, 8.5], [7.416, 1.296, 12.153], [6.089, 2.103, 5.983], [2.906, 4.525, 7.898], [4.087, 3.067, 14.622], [0.042, 10.028, 5.971], [8.908, 3.416, 11.71], [4.94, 7.043, 12.204], [6.75, 5.894, 5.242], [3.136, 5.572, 9.072], [5.918, 9.406, 12.028], [1.043, 8.726, 6.177], [5.505, 8.061, 9.747], [2.514, 9.02, 5.618], [9.442, 9.755, 8.303], [0.296, 1.704, 9.522], [4.476, 9.098, 7.521], [3.447, 8.908, 11.045], [7.927, 3.803, 6.556], [1.55, 9.799, 12.562], [8.487, 1.21, 6.752], [9.902, 4.2, 10.714], [1.436, 1.084, 10.534], [0.017, 8.71, 8.927], [0.304, 5.012, 11.829], [3.513, 2.834, 5.962], [1.293, 0.862, 12.166], [8.951, 0.898, 11.665], [0.571, 7.324, 5.517], [4.574, 1.642, 6.335], [4.758, 7.742, 8.355], [3.621, 1.603, 14.037], [9.34, 1.199, 10.116], [5.593, 1.054, 10.455], [2.374, 1.741, 13.0], [0.358, 5.767, 5.956], [0.368, 3.285, 9.798], [0.878, 8.929, 10.27], [5.62, 6.753, 7.418], [9.351, 6.058, 8.482], [1.81, 5.648, 9.962], [9.009, 5.018, 9.654], [4.083, 9.208, 5.941], [4.445, 5.333, 10.043], [1.793, 5.595, 11.574], [9.804, 0.37, 7.175], [9.622, 7.424, 9.259], [4.896, 7.964, 5.216], [0.142, 5.61, 7.576], [4.504, 1.344, 7.939], [4.928, 1.105, 13.17], [9.479, 5.216, 14.447], [0.369, 1.413, 7.879], [4.37, 0.25, 5.517], [4.282, 4.03, 11.019], [9.456, 5.36, 5.22], [1.847, 7.131, 12.112], [3.315, 7.041, 8.522], [1.912, 8.64, 11.479], [5.84, 1.67, 11.939], [8.207, 6.273, 7.368], [3.06, 4.377, 6.275], [7.349, 2.369, 6.964], [8.073, 5.962, 16.028], [9.843, 5.636, 23.442], [6.346, 8.443, 23.497], [8.086, 10.584, 19.248], [1.097, 9.594, 23.066], [9.845, 0.386, 23.443], [8.094, 4.343, 23.071], [4.607, 5.991, 14.94], [1.095, 8.124, 21.676], [1.093, 5.599, 21.484], [2.844, 5.636, 23.438], [7.552, 10.454, 14.637], [8.418, 3.551, 18.92], [2.845, 1.76, 21.968], [9.823, 9.409, 19.693], [8.097, 9.593, 23.071], [6.342, 3.193, 23.498], [6.344, 1.757, 21.973], [1.094, 4.344, 23.066], [8.092, 2.872, 21.684], [3.091, 4.283, 19.409], [2.846, 7.01, 21.968], [7.849, 5.323, 19.472], [4.603, 10.849, 21.485], [0.982, 9.272, 17.736], [2.846, 8.446, 23.493], [4.6, 5.6, 21.486], [4.595, 4.344, 23.068], [8.239, 9.164, 17.772], [6.07, 4.314, 19.602], [0.942, 10.689, 19.325], [8.095, 8.123, 21.682], [1.893, 5.882, 14.941], [7.264, 5.448, 12.291], [8.094, 5.596, 21.488], [6.424, 7.963, 17.901], [9.855, 8.02, 18.069], [2.592, 3.022, 17.882], [4.597, 8.124, 21.68], [9.843, 1.758, 21.97], [9.356, 4.504, 16.864], [8.814, 9.784, 11.954], [4.55, 7.0, 17.719], [6.287, 6.868, 19.801], [8.094, 10.847, 21.488], [6.555, 2.863, 18.16], [6.344, 5.634, 23.445], [9.874, 1.427, 19.555], [1.668, 6.145, 17.488], [9.928, 6.965, 16.307], [1.093, 10.849, 21.484], [9.951, 2.722, 17.63], [9.848, 8.445, 23.494], [4.615, 0.558, 19.335], [4.598, 9.594, 23.068], [1.093, 2.873, 21.676], [1.332, 5.506, 19.396], [6.762, 7.471, 16.052], [6.439, 1.537, 19.845], [2.864, 6.792, 19.913], [6.346, 7.007, 21.972], [4.595, 2.874, 21.678], [9.844, 7.008, 21.969], [6.345, 0.384, 23.446], [2.846, 0.386, 23.436], [3.851, 4.544, 16.925], [2.843, 3.196, 23.492], [1.202, 3.637, 16.418], [4.53, 5.679, 19.309], [2.74, 1.295, 19.872], [9.845, 3.195, 23.495], [10.006, 6.552, 19.664], [5.269, 4.188, 15.616], [3.182, 0.661, 15.3], [7.926, 1.382, 17.67], [6.817, 4.969, 14.62], [7.947, 1.515, 15.467], [2.466, 10.035, 16.629], [2.868, 8.376, 15.88], [4.554, 2.158, 18.115], [9.66, 1.678, 15.927], [6.135, 9.673, 19.036], [7.423, 9.48, 13.074], [8.365, 4.272, 13.272], [7.986, 2.751, 14.135], [10.273, 1.297, 12.562], [8.081, 6.69, 18.047], [3.617, 9.985, 17.951], [1.423, 1.281, 17.631], [6.301, 2.555, 16.087], [0.405, 5.245, 15.826], [6.514, 4.793, 17.145], [3.004, 4.518, 11.958], [3.174, 6.558, 16.154], [6.221, 6.43, 13.336], [7.424, 7.739, 13.573], [0.825, 3.642, 18.892]]}, "run_times": ["melt and quench of 2 cells with the learned potential PET-MAD, 64 runs (169 atoms): 2,321 to 8,262 s each on 4 vCPUs (AMD EPYC, Intel Xeon).", "r²SCAN relaxation, 128 runs (169 atoms): 108 to 1,834 s each on 16 vCPUs (AMD EPYC, Intel Xeon).", "HSE06 single point, 4 runs (169 atoms): 456 to 996 s each on 16 vCPUs (AMD EPYC, Intel Xeon)."]}